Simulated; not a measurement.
{"formula": "Y6Au5Sn", "space_group": "Cmmm", "property": "Bader charges", "method": {"name": "r²SCAN, with Bader's analysis of the density", "program": "our DFT code", "known_error": "In our tests on over 100 crystals, our DFT code's and VASP's mean charges of an element differed by 0.01 e in the median, and by about 0.3 e at most, in perchlorates, where our DFT code's match a calculation with all the electrons."}, "notes": ["Sites are numbered by element in the order of the structure's list, and are given only where an element's atoms differ by 0.05 e or more.", "A Bader charge is not an oxidation state: in a salt it's usually smaller, and in an alloy it also counts how the atoms share the space.", "Our own script averages the atoms' charges, and gives any maximum of the density on a bond between two like atoms of a non-metal or metalloid to those atoms.", "Electrons between the atoms, as in an electride, count as an atom's unless the density has a maximum there.", "The values leave out spin–orbit coupling."], "values": {"mean_charges_e": {"Y": 1.71, "Au": -1.76, "Sn": -1.47}, "charges_of_unlike_sites_e": {"Au1": -1.69, "Au2": -1.81, "Au3": -1.73}, "mean_basin_volumes_Å3": {"Y": 15.9, "Au": 31.1, "Sn": 33.1}}, "structure": {"cell": {"a": 5.1, "b": 15.34, "c": 7.268}, "sites": [["Y", "4k", 0, 0, 0.2412], ["Y", "8n", 0, 0.3295, 0.2457], ["Au", "2b", 0.5, 0, 0], ["Au", "4i", 0, 0.1659, 0], ["Au", "4j", 0, 0.1636, 0.5], ["Sn", "2c", 0.5, 0, 0.5]], "relaxed_in": "r²SCAN", "starting_structure": "a calculated one from the Alexandria database"}, "ground_state": {"method": "r²SCAN", "program": "our DFT code", "energy_above_hull_meV_per_atom": 65, "magnetic_order": "none"}, "run_times": {"this_property": ["Our DFT code, r²SCAN single point with Bader charges (12 atoms, 320 k-points): 14 s on 16 vCPUs (Intel Xeon)."]}}